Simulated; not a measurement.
{"formula": "TeO2", "space_group": "Pbca", "property": "point defect", "of": {"defect": "N on O's site", "site": ["O", "8c", 0.139, 0.1697, 0.9715]}, "method": {"name": "r²SCAN+rVV10 supercell at one k-point, searched from several starting structures in PBEsol, corrected for its size, and set against HSE06's band edges", "program": "VASP 6.6.1, with our DFT code for the band edges and the permittivity, and pydefect 0.10.1 for the correction", "known_error": "Twenty-four acceptors' levels were 0.26 eV from measured ones on average, and mostly too deep, and localised holes were up to 0.8 eV too deep; formation energies were 0.5 eV off for Schottky and Frenkel pairs, nearly all in halides, and a like calculation of neutral oxygen vacancies was 0.8 eV off."}, "notes": ["N₂ and O₂ are taken as no richer than at 1000 K and 1 bar, and all else is at 0 K.", "The remaining notes are on the crystal's structure and ground state.", "A real form can lie above another if it is made at high pressure or temperature. DFT can also misrank two forms, as r²SCAN puts rutile above anatase, and hcp Co above bcc.", "The gap in r²SCAN+rVV10 is typically 20 to 30% too narrow, by our tests."], "caution": "Some of these results are doubtful; see the notes after them.", "values": {"host_band_gap_eV": 3.29, "stable_charges": [1, 0, -1], "transition_levels": [{"charges": "+1/0", "above_valence_band_eV": null, "below_conduction_band_eV": null}, {"charges": "0/-1", "above_valence_band_eV": 1.0, "below_conduction_band_eV": 2.29, "kind": "hole localised at the defect"}], "formation_energy_with_fermi_level_at_valence_band_top_eV": {"+1": 2.81, "0": 3.68, "-1": 4.68}, "formation_energy_with_fermi_level_in_mid_gap_eV": 3.03, "growth_for_these_energies": {"favours_the_defect": "most", "chemical_potentials_from_elements_at_0_K_eV": {"N": -1.03, "O": -1.67}, "in_equilibrium_with": ["N₂ gas at 1000 K and 1 bar", "elemental Te"]}, "unpaired_electrons": {"+1": 0, "0": 1, "-1": 0}, "capture_of_a_carrier": {"charge_before": 0, "captures": "electron", "zero_phonon_line_eV": 2.3, "relaxation_energy_eV": 0.99, "mean_phonon_energy_meV": 46, "huang_rhys_factor": 21.7, "classical_barrier_to_nonradiative_capture_eV": 0.43, "emission_peak_if_radiative_eV": 1.3, "emission_width_at_300_K_eV": 0.6}}, "structure": {"cell": {"a": 5.359, "b": 5.61, "c": 12.159}, "sites": [["Te", "8c", 0.0205, 0.123, 0.1177], ["O", "8c", 0.139, 0.1697, 0.9715], ["O", "8c", 0.2137, 0.0808, 0.6666]], "relaxed_in": "r²SCAN+rVV10", "starting_structure": "a measured one from the Crystallography Open Database"}, "ground_state": {"method": "r²SCAN+rVV10", "program": "our DFT code", "energy_above_hull_meV_per_atom": 7, "magnetic_order": "none"}, "notes_on_the_results": {"notes": ["Charges from +1 to −1 were calculated, in a supercell of 96 atoms whose images lie 11.2 Å apart. There, at one mean-value k-point, away from Γ, VASP relaxed eight defect structures with PBEsol, and then, with r²SCAN+rVV10, the best at each charge that the defect held. A relaxation stops, often at its first step in the second functional, once it is predicted to gain under 4 meV more in the first or 8 meV in the second, and that gain is counted. One that runs out of steps may have up to 50 meV left. The size correction (after Kumagai and Oba) uses a static permittivity of 8 to 23 by axis. Of two sites it is on the one that is lowest at a charge of −1, by 0.02 eV in PBEsol. Its other charges were started only there, and on another site its levels may differ.", "Aligned by the mean electrostatic potential, HSE06's valence-band top lies 0.47 eV below r²SCAN+rVV10's, and its conduction-band bottom 0.28 eV above r²SCAN+rVV10's, whose gap is 2.55 eV with the supercell's settings. These values leave out spin–orbit coupling, which narrows the ground state's gap by 0.07 eV. Unless it is said below, a deep level stays put while those edges move, so its depth changes by that edge's shift.", "The level (+1/0) isn't settled, since if the localised hole comes out too deep, it comes out too near the valence band. The crossing (+1/−1) doesn't depend on that, and lies 0.93 eV above the valence-band top. At the level (0/−1) the hole is localised on a single N (one with 3 Te neighbours). Its energy is taken from the orbital that it empties, in the distorted cell with that orbital filled, since r²SCAN would spread it out, and moves with the valence-band top from r²SCAN to HSE06.", "At a charge of −1, it has 3 Te at 1.96 to 2.20 Å, where O had 2 Te at 1.91 to 2.15 Å. At a charge of +1, it has 3 Te at 1.97 to 2.23 Å, where O had 2 Te at 1.91 to 2.15 Å, and lies 0.4 Å off the site. At a charge of 0 the defect has the localised hole. 71% of its orbital is on one N. The N's 3 bonds to Te, of 1.96 to 2.20 Å, lengthen by between 0.05 and 0.29 Å.", "At a charge of 0 the defect can capture an electron from the conduction-band bottom, which frees 2.30 eV. The atoms then move, by 4.4 amu^½ Å in mass-weighted distance, and give 0.99 eV to phonons, so the emission peaks at 1.30 eV. Of that relaxation, 0.27 eV is the correction for the cell's size, mostly for the ions' polarisation beyond it. The motion and its forces are only those within the cell. By the forces that set off that motion, the phonons' mean energy is 46 meV, and so the Huang–Rhys factor is 22. That makes the band 0.50 eV wide at half its height in the cold, and 0.60 eV at 300 K. The two states' parabolas cross 0.43 eV up, which is the classical barrier to capture without light. Any error in HSE06's gap passes into these energies. Stiff modes rule the phonons' mean energy, so the Huang–Rhys factor is a lower bound. In our tests in GaN, this method's emission peaks were 0.15 to 0.9 eV too low.", "Whether the perfect crystal traps a hole as deeply isn't known.", "These numbers aren't settled, and are only for information. Counted from the valence-band top, the runs put the level (+1/0) at 0.86 eV.", "The charge 0 is stable by only 0.07 eV, which is within this method's error, so it may not be stable at all. Only the nearest neighbours are listed, so longer bonds may be left out. HSE06 often makes so wide a gap too narrow, by a few tenths of an eV or, in the widest, by over 2 eV, so levels may lie further from one edge or both than is given, and one just inside the true gap may be missed. The edges' error also passes into the formation energies of charged states, and of those with a shallow or localised carrier.", "The remaining notes are on the crystal's structure and ground state.", "The crystal lies 7 meV per atom above another structure of this formula, a measured one (COD 1530871) in space group P4_32_12, whose strongest bonds, judged by their lengths, form a three-dimensional network."]}, "run_times": {"this_property": ["Our DFT code, r²SCAN single point, 2 runs (24 atoms): 9 s (24 k-points) and 24 s (100 k-points) on 4 vCPUs (AMD EPYC).", "Our DFT code, r²SCAN single point with band energies (24 atoms, 24 k-points, bands at 70 k-points): 13 s on 16 vCPUs (AMD EPYC).", "Our DFT code, r²SCAN single point with band energies, 2 runs (24 atoms): 12 s (24 k-points, bands at 12 k-points) and 24 s (64 k-points, bands at 4 k-points) on 4 vCPUs (AMD EPYC).", "Our DFT code, HSE06 single point with band energies (24 atoms, 24 k-points, bands at 1 k-point): 91 s on 16 vCPUs (AMD EPYC).", "Our DFT code, r²SCAN DFPT Γ-point phonons, permittivity and Born charges with their ground state (24 atoms, 48 k-points, further k-points of its own for the field's response): 84 s on 16 vCPUs (AMD EPYC).", "pydefect, finite-size charge corrections, 12 runs: 2 to 4 s each on 4 vCPUs (AMD EPYC), summing to 37 s.", "Its runs, timed or not, include those on the perfect crystal, and any on an element, but not those behind its hull of competing phases."]}}